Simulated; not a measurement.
{"formula": "TiTa2Ru5B2", "space_group": "P4/mbm", "property": "electric field gradients and quadrupole couplings", "method": {"name": "r²SCAN", "program": "dft", "known_error": "In our tests on 74 crystals, 83 quadrupole couplings of various elements lay typically 10% from the measured ones, and within 25% four times in five, though small ones can be far off."}, "notes": ["The gradients are for atoms at rest. Vzz is the tensor's principal value of largest size. A coupling is the size of eQVzz/h, for the isotope's tabulated quadrupole moment Q (Stone, IAEA, INDC(NDS)-0833, 2021). A site's number counts its element's sites in the structure's order.", "Spin–orbit coupling is left out, which can move the gradients at and beside Ta. In our tests it moved some heavy elements' by next to nothing, and Bi's in Bi₂Se₃ by over half."], "caution": "Some of these results are doubtful; see the notes after them.", "values": {"sites": {"Ti": {"Vzz_1e21_V_per_m2": -0.96, "asymmetry": 0.0, "isotope": "49Ti", "quadrupole_coupling_size_MHz": 5.75, "highest_NQR_line_MHz": 1.23}, "Ta": {"Vzz_1e21_V_per_m2": 7.7, "asymmetry": 0.71, "isotope": "181Ta", "quadrupole_coupling_size_MHz": 590, "highest_NQR_line_MHz": 120}, "Ru1": {"Vzz_1e21_V_per_m2": 8.11, "asymmetry": 0.46, "isotope": "101Ru", "quadrupole_coupling_size_MHz": 90.2, "highest_NQR_line_MHz": 26.1}, "Ru2": {"Vzz_1e21_V_per_m2": -3.33, "asymmetry": 0.58, "isotope": "101Ru", "quadrupole_coupling_size_MHz": 37.1, "highest_NQR_line_MHz": 10.5}, "B": {"Vzz_1e21_V_per_m2": -0.14, "asymmetry": 0.9, "Vzz_axis": "along c", "isotope": "11B", "quadrupole_coupling_size_MHz": 0.133, "highest_NQR_line_MHz": 0.075}}}, "structure": {"cell": {"a": 9.274, "c": 3.002}, "sites": [["Ti", "2a", 0, 0, 0], ["Ta", "4g", 0.1769, 0.6769, 0], ["Ru", "2c", 0, 0.5, 0.5], ["Ru", "8j", 0.0708, 0.2159, 0.5], ["B", "4g", 0.3763, 0.8763, 0]], "relaxed_in": "r²SCAN", "starting_structure": "a calculated one from the Alexandria database"}, "ground_state": {"method": "r²SCAN", "program": "dft", "energy_above_hull_meV_per_atom": 0, "magnetic_order": "none"}, "notes_on_the_results": {"notes": ["By Löwdin's projections, B's p orbital along the axis of Vzz holds 0.85 electrons, and the two across it 0.90 each on average. These counts move charge from anions to cations, so they compare only between sites with like neighbours, and to about 0.03 electron. In our tests an imbalance of under 0.2 electron followed the gradient poorly.", "At Ti, Ta, Ru1 and Ru2, a coarser mesh of k-points may change the gradient by up to a quarter, or by 0.04 × 10²¹ V/m² where it is small.", "Where the asymmetry is near 1, Vzz's sign and axis say little."]}, "run_times": {"this_property": ["r²SCAN single point with electric field gradients, 2 runs (20 atoms): 15 s (352 k-points) and 16 s (700 k-points) on 16 vCPUs (AMD EPYC).", "r²SCAN single point (20 atoms, 352 k-points): 19 s on 16 vCPUs (AMD EPYC).", "Together these used 13 vCPU-minutes."]}}